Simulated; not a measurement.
{"formula": "IrSiS", "space_group": "P2_1/c", "property": "point defect", "of": {"defect": "Br on S's site"}, "method": {"name": "HSE06 supercell at one k-point, with the atoms held where r²SCAN left them after a search in PBEsol, and corrected for its size", "program": "VASP 6.6.1, with our DFT code for the band gap and the permittivities, and pydefect 0.10.1 for the correction"}, "notes": ["Charges from +1 to −1 were calculated, in a supercell of 72 atoms whose images lie 11.2 Å apart. There, at one mean-value k-point, away from Γ, VASP relaxed ten defect structures with PBEsol, and then, with r²SCAN, the best at each charge that the defect held. A relaxation stops, often at its first step in the second functional, once it is predicted to gain under 4 meV more in the first or 8 meV in the second, and that gain is counted. One that runs out of steps may have up to 50 meV left. The size correction (after Kumagai and Oba) uses a static permittivity of 15.9 to 17.2 by axis.", "Only the nearest neighbours are listed, so longer bonds may be left out.", "The remaining notes are on the crystal's structure and ground state.", "The gap in r²SCAN is typically 20 to 30% too narrow, by our tests."], "caution": "Some of these results are doubtful; see the notes after them.", "values": {"host_band_gap_eV": 1.81, "stable_charges": [1, 0], "further_charges_may_be_stable": true, "transition_levels": [{"charges": "+1/0", "above_valence_band_eV": null, "below_conduction_band_eV": null}]}, "structure": {"cell": {"a": 5.861, "b": 5.896, "c": 5.954, "beta": 111.6}, "sites": [["Ir", "4e", 0.2283, 0.005, 0.2079], ["Si", "4e", 0.1606, 0.1304, 0.8164], ["S", "4e", 0.3392, 0.6126, 0.1355]], "relaxed_in": "r²SCAN", "starting_structure": "a guess, made by putting other elements into another crystal's structure, and relaxing or resizing it with learned potentials"}, "ground_state": {"method": "r²SCAN", "program": "our DFT code", "energy_above_hull_meV_per_atom": 0, "magnetic_order": "none"}, "notes_on_the_results": {"notes": ["VASP then ran HSE06 on two of the defect's structures and on the perfect cell, with the atoms held. Those are the states that were stable in r²SCAN or might become so, and the hybrid hasn't tested any other charge. The valence-band top is the perfect cell's highest level, moved by r²SCAN's step from its k-point to the true top, and the gap of 1.8 eV is HSE06's by our DFT code. These values leave out spin–orbit coupling, which narrows the ground state's gap by 0.08 eV.", "A carrier is widely spread in the hybrid. In so small a cell its exchange with itself and the size correction then make its level too deep, so that isn't settled.", "As the Fermi level rises through the gap, the defect's charge goes from +1 to 0. (+1/0) isn't settled, and came out 1.73 eV above the valence-band top and 0.08 eV below the conduction-band bottom. No negative state was found to be stable in the gap.", "Counting from the valence-band top, the study from r²SCAN's energies, in the same gap, has (+1/0) shallow, about 0.035 eV from the conduction-band bottom by a hydrogen-like model.", "At a charge of +1, it has 1 Si at 2.47 Å and 3 Ir at 2.55 to 2.60 Å, where S had 1 Si at 2.27 Å and 3 Ir at 2.44 to 2.48 Å. At a charge of 0, with one unpaired electron and 39% of the atoms' spin on five Ir, it has 1 Si at 2.47 Å and 3 Ir at 2.55 to 2.61 Å, where S had 1 Si at 2.27 Å and 3 Ir at 2.44 to 2.48 Å.", "At a charge of 0 a carrier has a wide orbital, which in so small a cell gains up to 0.11 eV too much by exchange with itself, so it may be bound that much less.", "At a charge of −1 the extra electrons spread widely from each of the search's usual starting structures that settled in PBEsol, whose conduction band lies too low. So four distorted starting structures were relaxed again at a k-point where that band lies 0.29 eV higher. The lowest structure that kept those electrons localised gave no such state back at the usual k-point, with its atoms held. A DX centre isn't ruled out."], "on_the_method": {"known_error": "Twenty donors' levels were 0.13 eV from measured ones on average, but the eight deeper than 0.1 eV were 0.3 off and the worst 1.2."}}, "run_times": {"this_property": ["Our DFT code, r²SCAN single point (12 atoms, 48 k-points): 5 s on 4 vCPUs (AMD EPYC).", "Our DFT code, HSE06 single point with band energies (12 atoms, 80 k-points, bands at 7 k-points): 2.7 min on 16 vCPUs (Intel Xeon).", "Our DFT code, r²SCAN single point with band energies (12 atoms, 96 k-points, bands at 4 k-points): 16 s on 4 vCPUs (Intel Xeon).", "Our DFT code, r²SCAN DFPT Γ-point phonons, permittivity and Born charges with their ground state (12 atoms, 128 k-points, further k-points of its own for the field's response): 1.7 min on 16 vCPUs (AMD EPYC).", "pydefect, finite-size charge corrections, 11 runs: 2 to 5 s each on 4 vCPUs, summing to 28 s.", "Its runs, timed or not, include those on the perfect crystal, and the semilocal search for the defect's structures."]}}